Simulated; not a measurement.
{"formula": "YAsO4", "space_group": "I4_1/a", "property": "elastic stiffness", "method": {"name": "r²SCAN, from the stresses under strains of about 1% with the atoms relaxed, at 0 K", "program": "dft", "known_error": "In our tests of r²SCAN on semiconductors and insulators without moments, the bulk modulus was typically 6% from the measured one (167 crystals), and the shear modulus 4%, mostly too high (57)."}, "notes": ["The constants are the independent ones, in Voigt's notation, with x along a and y in the plane of a and b.", "The first three moduli are a polycrystal's, as Hill's means of Reuss's and Voigt's bounds, and they give the sound speeds and the Debye temperature. The hydrostatic bulk modulus is a single crystal's, in the limit of zero pressure. The minimum conductivity is Cahill's estimate of what vibrations alone would carry in the same solid fully disordered, at high temperature, and isn't the crystal's.", "An elastically stable crystal can still have unstable vibrations.", "The remaining notes are on the crystal's structure and ground state.", "The gap in r²SCAN is typically 20 to 30% too narrow, by our tests."], "caution": "The crystal's structure or ground state is in some doubt; see the notes after the results.", "values": {"bulk_modulus_GPa": 159, "shear_modulus_GPa": 76.7, "young_modulus_GPa": 198, "poisson_ratio": 0.29, "elastically_stable": true, "elastic_constants_GPa": {"C11": 278, "C12": 130, "C13": 101, "C33": 228, "C44": 71.9, "C66": 98.8, "C16": 25.4}, "density_g_per_cm3": 5.41, "hydrostatic_bulk_modulus_GPa": 158, "bulk_modulus_bounds_GPa": [158, 161], "shear_modulus_bounds_GPa": [74.6, 78.7], "universal_anisotropy_index": 0.29, "bulk_over_shear_modulus": 2.08, "young_moduli_along_x_y_z_GPa": [190, 190, 178], "linear_compressibilities_along_x_y_z_per_TPa": [1.75, 1.75, 2.85], "longitudinal_sound_speed_km_per_s": 6.95, "transverse_sound_speed_km_per_s": 3.77, "mean_sound_speed_km_per_s": 4.2, "debye_temperature_K": 552, "minimum_lattice_thermal_conductivity_W_per_m_K": 1.6}, "measured": ["Measured: bulk modulus 149 GPa (powder, 295 K, synchrotron XRD in a diamond-anvil cell).", "Measured on YAsO4 (chernovite, I41/amd): density 4.866 g/cm³ (single crystal, calculated from X-ray cell).", "Measured on YAsO4 (chernovite (zircon type), I41/amd): density 4.85 g/cm³."], "structure": {"origin_choice": 2, "cell": {"a": 4.996, "c": 11.217}, "sites": [["Y", "4a", 0, 0.25, 0.125], ["As", "4b", 0, 0.25, 0.625], ["O", "16f", 0.1463, 0.0006, 0.2962]], "relaxed_in": "r²SCAN", "starting_structure": "a calculated one from the Open Quantum Materials Database"}, "ground_state": {"method": "r²SCAN", "program": "dft", "energy_above_hull_meV_per_atom": 7, "magnetic_order": "none"}, "notes_on_the_results": {"notes": ["The remaining notes are on the crystal's structure and ground state.", "The crystal lies 7 meV per atom above another structure of this formula, one from the Materials Project in space group I4_1/amd."]}, "run_times": {"this_property": ["r²SCAN relaxation in a fixed cell for the elastic constants, 4 runs (12 atoms, 128 k-points, 5 steps): 8 to 17 s each on 16 vCPUs, summing to 53 s.", "r²SCAN relaxation in a fixed cell for the elastic constants (12 atoms, 128 k-points, 2 steps): 11 s on 4 vCPUs (AMD EPYC).", "Together these used 15 vCPU-minutes."]}}